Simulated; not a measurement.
{"material": "amorphous Si₀.₆Sc₀.₄O₁.₈ on Si", "family": "amorphous insulators on silicon, germanium and other cubic channels", "design": {"channel": "Si", "host": "Si", "guest": "Sc", "share": 0.4, "nitrogen": 0}, "what": "one cell of amorphous Si₀.₆Sc₀.₄O₁.₈", "formula": "Sc16O72Si24", "method": "Quenched from the melt with the learned potential PET-MAD, which also gave the vibrations, and relaxed with its cell in r²SCAN (our DFT code). The gap with vibrations is from one snapshot, so its difference from the gap at rest is noisy. A gap is at Γ. It passes over one filled level for every 20 anions, and up to as many empty ones that are spread over fewer than ten atoms. The optical permittivity is from r²SCAN in VASP.", "check_against_measurements": {"summary": "This method failed its check, against internal photoemission from one group on 12 channels and photoemission from seven groups on silicon. Between channels, a change in the insulator's conduction edge over the channel's valence edge was 0.68 eV off (root mean square), where 0.5 was allowed and predicting no change gives 0.70. A change of insulator was 0.69 eV off for electrons, against 0.64, and 0.87 for holes, against 0.92. Without silica, both were about twice as far off as predicting no change. Against internal photoemission, the conduction edges of insulators other than silica lay 0.5 eV too low on silicon, on average, and 0.5 eV too high on germanium. Barriers for holes were 0.7 eV too high on average, and Al₂O₃'s and HfO₂'s on silicon 0.9 to 2.3 eV too high. Nine of the alloy channels weren't compared, SiGe among them. The channel's gap, which the barrier for electrons subtracts, is unchecked, as are the density, the permittivity and the bonds.", "properties": {}}, "caveats": ["By our own rule, a cell is partly crystallised if its cations' strongest Bragg peak is over half a perfect crystal's. Glassy ones have 0.15 to 0.4 of it, and some lie between.", "The hybrid's gaps of these glasses can miss those of real films by about 2 eV either way. Silica's is 9.9 eV against a measured 8.9 (Afanas'ev and Stesmans, 2000)."], "quench_ps": 13.8, "partly_crystallised": false, "density_g_cm3": 2.662, "optical_permittivity_zz": 2.693, "gap_ev": {"r2scan": 4.627, "hse06": 5.97, "dielectric_dependent_pbe0": 8.036, "dielectric_dependent_pbe0_with_vibrations": 7.789}, "cations": {"Sc": {"anions_around": 5.438, "median_bond_angstrom": 2.096}, "Si": {"anions_around": 4.0, "median_bond_angstrom": 1.627}}, "largest_force_left_ev_angstrom": 0.045, "structure_from_learned_potential": {"lattice_angstrom": [[11.82, 0.0, 0.0], [0.0, 11.82, 0.0], [0.0, 0.0, 11.82]], "sites_fractional": [["O", 0.9027, 0.3513, 0.0287], ["O", 0.2463, 0.3096, 0.5577], ["O", 0.025, 0.0343, 0.2979], ["O", 0.3636, 0.1208, 0.5532], ["Si", 0.4611, 0.903, 0.4267], ["Si", 0.9617, 0.3496, 0.9058], ["Sc", 0.6114, 0.2788, 0.4306], ["Si", 0.0474, 0.8009, 0.5585], ["O", 0.1654, 0.7344, 0.575], ["O", 0.866, 0.3488, 0.3043], ["O", 0.9507, 0.0894, 0.5044], ["Si", 0.4095, 0.1215, 0.0602], ["O", 0.4256, 0.67, 0.3568], ["O", 0.2543, 0.9208, 0.7325], ["O", 0.0663, 0.3722, 0.3995], ["Si", 0.7951, 0.1915, 0.7925], ["Sc", 0.044, 0.9166, 0.1407], ["O", 0.8851, 0.2991, 0.5213], ["O", 0.9714, 0.0807, 0.0866], ["Sc", 0.4749, 0.6727, 0.8942], ["O", 0.2539, 0.4127, 0.2693], ["Sc", 0.7838, 0.0257, 0.06], ["O", 0.5409, 0.1702, 0.0524], ["Si", 0.1365, 0.8715, 0.7759], ["O", 0.0795, 0.2864, 0.2004], ["O", 0.0091, 0.7394, 0.1931], ["Si", 0.9053, 0.5681, 0.8215], ["O", 0.2062, 0.9895, 0.1865], ["O", 0.77, 0.6451, 0.0994], ["O", 0.5365, 0.587, 0.5797], ["O", 0.8036, 0.1481, 0.6616], ["O", 0.7785, 0.5306, 0.8481], ["O", 0.6454, 0.6302, 0.3888], ["Sc", 0.1547, 0.1395, 0.2472], ["O", 0.0655, 0.9567, 0.8589], ["O", 0.5353, 0.012, 0.4738], ["O", 0.3345, 0.7104, 0.9613], ["O", 0.914, 0.5101, 0.4687], ["O", 0.9952, 0.4798, 0.8757], ["Si", 0.2477, 0.7468, 0.0589], ["Si", 0.6277, 0.2539, 0.1244], ["Si", 0.2718, 0.4288, 0.6189], ["O", 0.0239, 0.8607, 0.6842], ["Si", 0.465, 0.5459, 0.6874], ["O", 0.4208, 0.0002, 0.1248], ["O", 0.4007, 0.8364, 0.5289], ["O", 0.5752, 0.7066, 0.1921], ["O", 0.7523, 0.608, 0.58], ["Si", 0.9294, 0.3823, 0.4208], ["O", 0.8673, 0.307, 0.811], ["Si", 0.3233, 0.2294, 0.4801], ["Sc", 0.9118, 0.7072, 0.0568], ["Si", 0.497, 0.0973, 0.5822], ["O", 0.6406, 0.3653, 0.0506], ["O", 0.3813, 0.6548, 0.7255], ["O", 0.4321, 0.2952, 0.4246], ["O", 0.169, 0.6811, 0.3377], ["Si", 0.1072, 0.6432, 0.225], ["Sc", 0.5418, 0.108, 0.859], ["O", 0.8947, 0.8741, 0.0209], ["Si", 0.6488, 0.5574, 0.5052], ["Si", 0.3304, 0.9311, 0.1997], ["O", 0.1884, 0.6354, 0.1132], ["Sc", 0.287, 0.6798, 0.4486], ["O", 0.85, 0.9249, 0.396], ["O", 0.6579, 0.4259, 0.4766], ["O", 0.5724, 0.2064, 0.5791], ["Si", 0.5508, 0.7037, 0.3249], ["O", 0.3877, 0.1083, 0.9269], ["O", 0.2604, 0.1915, 0.3635], ["O", 0.3687, 0.9369, 0.3325], ["Si", 0.8421, 0.1695, 0.5308], ["Sc", 0.3791, 0.3065, 0.2615], ["O", 0.0619, 0.8993, 0.4663], ["O", 0.9413, 0.722, 0.5259], ["Sc", 0.7053, 0.9814, 0.3543], ["O", 0.1898, 0.4636, 0.7211], ["O", 0.0629, 0.2583, 0.9017], ["O", 0.7494, 0.1865, 0.1298], ["Si", 0.6388, 0.8622, 0.8806], ["Sc", 0.6501, 0.4538, 0.913], ["Si", 0.8873, 0.6022, 0.5644], ["Sc", 0.9048, 0.2653, 0.1644], ["Sc", 0.0176, 0.1047, 0.9262], ["Sc", 0.2031, 0.6276, 0.7091], ["O", 0.6212, 0.7759, 0.9875], ["O", 0.3277, 0.2002, 0.1382], ["O", 0.2709, 0.5418, 0.5395], ["O", 0.8543, 0.0919, 0.8741], ["Sc", 0.4044, 0.8717, 0.6964], ["O", 0.3263, 0.8025, 0.1597], ["O", 0.6653, 0.2184, 0.8298], ["Si", 0.6403, 0.6722, 0.0792], ["O", 0.6399, 0.9891, 0.9331], ["O", 0.9422, 0.5807, 0.6892], ["O", 0.751, 0.8453, 0.8077], ["O", 0.5705, 0.8393, 0.3674], ["Sc", 0.9095, 0.8575, 0.8429], ["O", 0.5236, 0.8248, 0.8119], ["O", 0.1457, 0.8362, 0.0366], ["O", 0.0543, 0.5154, 0.2302], ["O", 0.4031, 0.4259, 0.6656], ["Si", 0.1185, 0.4004, 0.2743], ["O", 0.5362, 0.5305, 0.8034], ["O", 0.1484, 0.7424, 0.8155], ["Si", 0.9694, 0.987, 0.4148], ["O", 0.7232, 0.9682, 0.1956], ["O", 0.4979, 0.0261, 0.7007], ["O", 0.9264, 0.6912, 0.8844], ["O", 0.5701, 0.5771, 0.0096], ["O", 0.5655, 0.2746, 0.2474], ["O", 0.7421, 0.1446, 0.4356]]}, "structure_after_r2scan": {"lattice_angstrom": [[11.352, -0.105, 0.008], [-0.105, 11.758, -0.26], [0.008, -0.26, 11.905]], "sites_fractional": [["O", 0.9097, 0.3745, 0.0383], ["O", 0.2352, 0.2973, 0.5548], ["O", 0.0221, 0.0247, 0.2981], ["O", 0.3568, 0.1099, 0.5457], ["Si", 0.4615, 0.8931, 0.42], ["Si", 0.9625, 0.3648, 0.9133], ["Sc", 0.6141, 0.2781, 0.436], ["Si", 0.0603, 0.8133, 0.5617], ["O", 0.179, 0.7431, 0.5786], ["O", 0.8535, 0.3424, 0.3154], ["O", 0.966, 0.1051, 0.5033], ["Si", 0.3979, 0.1149, 0.0613], ["O", 0.4308, 0.6566, 0.3453], ["O", 0.2635, 0.9372, 0.7283], ["O", 0.0647, 0.3696, 0.4101], ["Si", 0.796, 0.1889, 0.7992], ["Sc", 0.0328, 0.9141, 0.1481], ["O", 0.8785, 0.3088, 0.5333], ["O", 0.9854, 0.0985, 0.0954], ["Sc", 0.4677, 0.6636, 0.8937], ["O", 0.2592, 0.4202, 0.2848], ["Sc", 0.7825, 0.0276, 0.0637], ["O", 0.5259, 0.1801, 0.0432], ["Si", 0.1467, 0.8829, 0.7787], ["O", 0.0778, 0.2957, 0.2064], ["O", 0.9965, 0.7439, 0.2069], ["Si", 0.9075, 0.5781, 0.8107], ["O", 0.2025, 0.9809, 0.1759], ["O", 0.7929, 0.6393, 0.0676], ["O", 0.5331, 0.599, 0.5759], ["O", 0.8146, 0.1485, 0.6677], ["O", 0.775, 0.5367, 0.8221], ["O", 0.6576, 0.6276, 0.3904], ["Sc", 0.1436, 0.1388, 0.2296], ["O", 0.0781, 0.9648, 0.8707], ["O", 0.5377, 0.0051, 0.4702], ["O", 0.3166, 0.6723, 0.9614], ["O", 0.9105, 0.516, 0.467], ["O", 0.9944, 0.4956, 0.8781], ["Si", 0.2352, 0.7271, 0.0581], ["Si", 0.6217, 0.2632, 0.1147], ["Si", 0.2616, 0.4214, 0.6123], ["O", 0.0291, 0.8721, 0.6884], ["Si", 0.462, 0.5459, 0.6793], ["O", 0.4268, 0.005, 0.1356], ["O", 0.4043, 0.8239, 0.5202], ["O", 0.6009, 0.6882, 0.1892], ["O", 0.7563, 0.6205, 0.588], ["Si", 0.923, 0.3831, 0.4286], ["O", 0.8556, 0.3146, 0.8282], ["Si", 0.315, 0.2164, 0.475], ["Sc", 0.9457, 0.7061, 0.04], ["Si", 0.4946, 0.0908, 0.5804], ["O", 0.6437, 0.3695, 0.0396], ["O", 0.3748, 0.6529, 0.7201], ["O", 0.4305, 0.283, 0.4235], ["O", 0.1715, 0.6975, 0.3437], ["Si", 0.0948, 0.6486, 0.2409], ["Sc", 0.5284, 0.0959, 0.8586], ["O", 0.8979, 0.8802, 0.0225], ["Si", 0.6526, 0.5637, 0.508], ["Si", 0.3301, 0.9251, 0.1959], ["O", 0.1701, 0.6246, 0.1241], ["Sc", 0.2937, 0.6695, 0.4496], ["O", 0.8537, 0.9242, 0.419], ["O", 0.6575, 0.4293, 0.4866], ["O", 0.5706, 0.2041, 0.5802], ["Si", 0.5624, 0.6928, 0.3181], ["O", 0.3689, 0.0833, 0.9321], ["O", 0.2508, 0.1832, 0.3557], ["O", 0.3649, 0.9244, 0.3285], ["Si", 0.8479, 0.1741, 0.5379], ["Sc", 0.3759, 0.3016, 0.2637], ["O", 0.0789, 0.9127, 0.4755], ["O", 0.9509, 0.7307, 0.5249], ["Sc", 0.7102, 0.9789, 0.3627], ["O", 0.1889, 0.4568, 0.7231], ["O", 0.0666, 0.274, 0.9034], ["O", 0.7448, 0.1923, 0.1201], ["Si", 0.6334, 0.8611, 0.8879], ["Sc", 0.6546, 0.4468, 0.897], ["Si", 0.8951, 0.6122, 0.5635], ["Sc", 0.9008, 0.2794, 0.1646], ["Sc", 0.0331, 0.1179, 0.9347], ["Sc", 0.1835, 0.6221, 0.7039], ["O", 0.625, 0.7757, 0.9919], ["O", 0.3082, 0.195, 0.1354], ["O", 0.2464, 0.5337, 0.5369], ["O", 0.863, 0.0936, 0.8773], ["Sc", 0.4008, 0.8528, 0.691], ["O", 0.3274, 0.798, 0.1425], ["O", 0.6581, 0.206, 0.8298], ["Si", 0.6564, 0.6654, 0.0673], ["O", 0.6337, 0.99, 0.9435], ["O", 0.9634, 0.5862, 0.6823], ["O", 0.7449, 0.8508, 0.8071], ["O", 0.5758, 0.8322, 0.3579], ["Sc", 0.9087, 0.8742, 0.8448], ["O", 0.5099, 0.8239, 0.8241], ["O", 0.122, 0.8069, 0.0353], ["O", 0.0457, 0.5193, 0.2584], ["O", 0.4027, 0.4249, 0.6422], ["Si", 0.1185, 0.4059, 0.2895], ["O", 0.5322, 0.525, 0.7942], ["O", 0.1645, 0.7539, 0.8103], ["Si", 0.9784, 0.9909, 0.4223], ["O", 0.7424, 0.9763, 0.2052], ["O", 0.4974, 0.0179, 0.6942], ["O", 0.9299, 0.7056, 0.8682], ["O", 0.5755, 0.5729, 0.9964], ["O", 0.5611, 0.2848, 0.2394], ["O", 0.7452, 0.1427, 0.4426]]}, "run_times": ["r²SCAN and HSE06 on the channel's crystal in our DFT code (8 atoms): 26 s on 16 vCPUs (Intel Xeon).", "melt, quench and vibrations of the glass with PET-MAD, 6 runs (112 atoms): 978 to 3,005 s each on 4 vCPUs (AMD EPYC, Intel Xeon).", "r²SCAN relaxation of the glass in our DFT code, 6 runs (112 atoms): 117 to 459 s each on 16 vCPUs (AMD EPYC).", "levels of the glass in our DFT code, once with HSE06 and twice with dielectric-dependent PBE0, 6 runs (112 atoms): 226 to 379 s each on 16 vCPUs (AMD EPYC, Intel Xeon).", "melt and quench of the insulator on the channel with PET-MAD, 10 runs (230 atoms): 698 to 2,153 s each on 16 vCPUs (AMD EPYC, Intel Xeon).", "r²SCAN relaxation of the stack in our DFT code, 10 runs (230 atoms): 158 to 344 s each on 16 vCPUs (AMD EPYC, Intel Xeon)."]}